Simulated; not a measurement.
{"formula": "CuAgZn5", "space_group": "P4/mmm", "property": "plasma frequency and Fermi velocity", "method": {"name": "r²SCAN", "program": "The DFT code and BoltzTraP2 26.3.1", "known_error": "In our tests on 28 metals, its plasma frequencies missed the measured ones by 13% in the median and were mostly too high, most of all in the magnets Fe and FeSn, at 1.7 and 2.6 times the measured."}, "notes": ["BoltzTraP2 interpolated the bands from 1170 irreducible k-points. The sums over the Fermi surface are at 300 K, without spin–orbit coupling. The plasma frequency is Drude's, unscreened. All electrons are taken to have one mean free path λ, which isn't calculated. Correlations that make electrons heavier are left out."], "values": {"plasma_frequency_eV": 8.82, "rms_fermi_velocity_1e5_m_per_s": 12.8, "resistivity_times_mean_free_path_1e-16_ohm_m2": 8.31, "lowest_plasma_frequency_eV": 8.36, "highest_plasma_frequency_eV": 9.05, "resistivity_times_mean_free_path_along_best_axis_1e-16_ohm_m2": 7.94, "resistivity_times_mean_free_path_along_worst_axis_1e-16_ohm_m2": 9.17}, "structure": {"cell": {"a": 4.094, "c": 6.263}, "sites": [["Cu", "1a", 0, 0, 0], ["Ag", "1b", 0, 0, 0.5], ["Zn", "1d", 0.5, 0.5, 0.5], ["Zn", "4i", 0, 0.5, 0.213]], "relaxed_in": "r²SCAN", "starting_structure": "a calculated one from the Alexandria database"}, "ground_state": {"method": "r²SCAN", "program": "dft", "energy_above_hull_meV_per_atom": 74, "magnetic_order": "none"}, "notes_on_the_results": {"notes": ["The plasma frequency is 9.05 eV in the ab plane and 8.36 along c, with a root mean square of 8.82. On their own k-mesh, these sums have 0.27 states per eV and atom at the Fermi level.", "The resistivity times λ is 7.94 × 10⁻¹⁶ Ω m² in the ab plane and 9.17 along c, with a harmonic mean of 8.31."]}, "run_times": {"this_property": ["r²SCAN single point with band energies, 2 runs (7 atoms, 392 k-points): 13 s (bands at 75 k-points) and 16 s (bands at 195 k-points) on 4 vCPUs (AMD EPYC).", "r²SCAN single point with band energies, 5 runs (7 atoms, 392 k-points): from 6 s (bands at 320 k-points) to 13 s (bands at 1,170 k-points) on 16 vCPUs (AMD EPYC), summing to 42 s.", "BoltzTraP2, band interpolation and Boltzmann transport, 4 runs (7 atoms, 5 bands): from 11 s (75 irreducible k-points) to 22 s (1,170 irreducible k-points) on 4 vCPUs (AMD EPYC), summing to 63 s.", "Together these used 17 vCPU-minutes."]}}